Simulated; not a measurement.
{"subject": "Diffusion of one Cu adatom at an A step (with a square microfacet), with Ni in every second site of its edge, of Cu(111)", "series": ["Cu adatoms at an A step (with a square microfacet) of Cu(111), with a solute in its edge, in which the solute changes"], "substrate": "The cell has Cu₇₈Ni₂ and one adatom, in 10.07 × 10.38 Å at 90°, and is 23.7 Å high. It was cut from the fcc crystal (a = 3.561 Å in r²SCAN+rVV10), with close-packed rows along x, and its lowest 40 atoms are held. The slab is the vicinal (3 2 2) face, whose straight steps have no kinks and lie only four or five rows apart. The added element's arrangement is a chosen model, and wasn't compared with others, such as mixed, clustered or misfitted ones. The clean slab was relaxed in each semilocal method, also from one random shake, which found nothing lower by over 0.02 eV. No other reconstruction was tried, whatever the real face does.", "method": {"r²SCAN+rVV10": "Plane-wave PAW in the DFT code, with a cutoff of 510 eV (the middle of a smooth one), 3 × 3 k-points centred on Γ, Gaussian smearing of 0.15 eV extrapolated to zero, and a dipole correction. Sites and saddles were run without spin, unless a test of each found a lower magnetic state. Each site and saddle is converged to 0.03 eV/Å on DFT's own forces, and each saddle's DFT curvature along its path is negative or nearly zero, unless a doubt says otherwise. Forces had an SCF tolerance of 1e-6 eV an atom, which is looser than the default. Each energy had the default, and the program's search for lower electronic states.", "PBEsol": "Converged in the same way at its own lattice constant (+0.1%), with a cutoff of 420 eV. Its points began at r²SCAN+rVV10's, and it had no search of its own for other sites or paths.", "RPBE": "Converged in the same way at its own lattice constant (+3.2%), with a cutoff of 420 eV. Its points began at r²SCAN+rVV10's, and it had no search of its own for other sites or paths.", "search": "The learned potential PET-OMat-S v1.0.0 and then PET-OMAD-S v1.0.0, corrected to this case's 36 r²SCAN+rVV10 points, proposed the structures. From 25 unlike places it found 9 sites and traced 6 paths between sites, and 6 exchanges with one surface atom, of which DFT followed the lowest if it came within about 0.6 eV of the hops. Every energy here is DFT's, but which sites a saddle joins, and the stability of each point in other directions, rest on that corrected potential.", "left_out": "The energies have no zero-point or thermal part, and no spin–orbit coupling. The cell is neutral, and the surface has no defects but those named."}, "known_errors": ["Against 5 measured barriers along steps, r²SCAN+rVV10's median error is 35% (0.27 eV), and against 10 measured Ehrlich–Schwoebel barriers it is 0.15 eV (120% of their mean size), with 0.68 eV the worst. PBEsol's are 39% and 136%, and RPBE's 30% and 98%. Always guessing the median measured value would err by 18% and 0.05 eV (44%), so both miss our marks. It was noticed afterwards that one measured descent probably counts from a trap at the step's brink. Counted so, r²SCAN+rVV10's median error falls to 0.10 eV (85%), which still misses. Real steps have kinks, at which descent can be easier. On flat faces, mostly of metals, r²SCAN+rVV10's barriers have a median error of 26% against 87 measurements, which misses our mark of 20%.", "Against 26 measured adsorption energies of metal atoms, nearly all on metals, r²SCAN+rVV10's median error is 26% (0.53 eV; always guessing the measured median gives 15%), and it binds too strongly in 21. That misses our mark of 10%.", "A harder search from other starts, begun on another potential, was made for 7 random cases of this sort (1 slower one had not ended, and may do worse). It changed none of 27 barriers by over 0.03 eV, and 1 more had a value in only one of the searches. Rearranged structures are only met by chance, and it met one over 0.1 eV below the usual search's lowest in none of those cases.", "In 4 random cases at steps, one more layer with a finer k-mesh and more vacuum changed barriers by a mean of 0.02 eV (4% of their mean size) and at most 0.05 eV, and adsorption energies by a mean of 0.01 eV (1% or less of their mean size) and at most 0.01 eV. It changed one case's Ehrlich–Schwoebel barriers by more, from +0.09 to -0.06 eV by a hop, and from -0.07 to -0.16 by exchange. Wider terraces weren't tried. "], "meanings": "An adsorption energy is from the clean slab and the free atom, and is negative where the atom binds. The terrace's hop runs along the step, between the first and second rows behind the edge's own. A barrier for descending counts from the lowest site at the brink, or from the terrace's if the brink has none. An Ehrlich–Schwoebel barrier is the descent's saddle less that of the terrace's hop. In an exchange the adatom takes the place of an atom of the edge, and pushes it out to the step's foot. Exchange on the terrace and along the foot isn't covered, though on some (100) faces it is the terrace's easier move.", "energies_eV": {"barrier for hopping on the terrace": {"r²SCAN+rVV10": 0.073, "PBEsol": 0.072, "RPBE": 0.066}, "barrier for hopping along the step's foot": {"r²SCAN+rVV10": 0.418, "PBEsol": 0.426, "RPBE": 0.363}, "barrier for descending by a hop": {"r²SCAN+rVV10": 0.557, "PBEsol": 0.551, "RPBE": 0.426}, "Ehrlich–Schwoebel barrier, by a hop": {"r²SCAN+rVV10": 0.386, "PBEsol": 0.365, "RPBE": 0.243}, "barrier for descending by exchange": {"r²SCAN+rVV10": 0.47, "PBEsol": 0.478, "RPBE": 0.445}, "Ehrlich–Schwoebel barrier, by exchange": {"r²SCAN+rVV10": 0.299, "PBEsol": 0.292, "RPBE": 0.262}, "energy at the step's foot, from the terrace": {"r²SCAN+rVV10": -0.766, "PBEsol": -0.766, "RPBE": -0.585}, "adsorption energy at the step's foot": {"r²SCAN+rVV10": -3.942, "PBEsol": -3.871, "RPBE": -2.888}}, "agreement_between_methods": ["The barrier for hopping along the step's foot spans 0.063 eV among these 3 methods, or 16% of their mean size.", "The adsorption energy at the step's foot spans 1.054 eV among these 3 methods, or 30% of their mean size.", "Of descent by a hop and descent by exchange, descent by exchange is lower in r²SCAN+rVV10 and PBEsol, while the two lie within 0.02 eV in RPBE.", "They agree on the sign of each energy that more than one of them gives."], "rates_per_second": {"about": "At 25, 100, 250 and 400 °C, for crossing one copy of that saddle from the site that its barrier counts from, by transition-state theory with no tunnelling or recrossing. Every method takes r²SCAN+rVV10's prefactors, which treat the adatom alone, on a held slab, as a quantum harmonic oscillator. The prefactors haven't been checked against measurements, and an error of 0.1 eV in a barrier changes a rate 49-fold at 25 °C and 5.6-fold at 400 °C.", "hopping on the terrace": {"prefactor": "2.0e12, 2.0e12, 2.0e12, 2.0e12 (from vibrations of 2.5, 2.9 and 5.8 THz at the site, and 3.6 and 5.8 THz across the saddle)", "note": "The barrier is under 3 kT from 25 °C in r²SCAN+rVV10, PBEsol and RPBE. The motion is then no longer by separate hops, and the rate is only a scale.", "r²SCAN+rVV10": "1.1e11, 2.0e11, 3.9e11, 5.6e11", "PBEsol": "1.2e11, 2.1e11, 4.0e11, 5.7e11", "RPBE": "1.5e11, 2.5e11, 4.5e11, 6.3e11", "fastest_over_slowest": "1.3, 1.2, 1.2, 1.1"}, "hopping along the step's foot": {"prefactor": "4.3e12, 4.2e12, 4.2e12, 4.2e12 (from vibrations of 3.7, 4.3 and 5.2 THz at the site, and 3.4 and 5.8 THz across the saddle)", "r²SCAN+rVV10": "3.7e5, 9.6e6, 4.0e8, 3.1e9", "PBEsol": "2.7e5, 7.5e6, 3.3e8, 2.7e9", "RPBE": "3.1e6, 5.3e7, 1.3e9, 8.1e9", "fastest_over_slowest": "12, 7.1, 4, 3"}, "descending by a hop": {"prefactor": "2.1e12, 2.1e12, 2.1e12, 2.1e12 (from vibrations of 2.4, 2.9 and 5.9 THz at the site, and 3.5 and 5.7 THz across the saddle)", "r²SCAN+rVV10": "8.0e2, 6.3e4, 9.0e6, 1.4e8", "PBEsol": "1.0e3, 7.5e4, 1.0e7, 1.6e8", "RPBE": "1.3e5, 3.7e6, 1.6e8, 1.3e9", "fastest_over_slowest": "1.6e2, 59, 18, 9.6"}, "descending by exchange": {"prefactor": "2.0e12, 2.0e12, 2.0e12, 2.0e12 (assumed to be that for hopping on the terrace, so these rates may be tenfold off or more)", "r²SCAN+rVV10": "2.2e4, 8.8e5, 5.8e7, 5.9e8", "PBEsol": "1.6e4, 6.9e5, 4.9e7, 5.2e8", "RPBE": "5.9e4, 1.9e6, 1.0e8, 9.1e8", "fastest_over_slowest": "3.6, 2.8, 2.1, 1.8"}}, "sites_and_saddles_in_r²SCAN+rVV10": {"terrace site": {"nearest_neighbours_A": "2 Cu at 2.34, 1 Cu at 2.37", "distance_beyond_the_edge's_row_A": -3.65, "height_over_the_edge's_row_A": 1.88, "most_displaced_atom_of_the_slab": "Cu, by 0.04 Å", "adatom's_Bader_charge_e": 0.05, "adatom's_Hirshfeld_moment_muB": 0.0, "change_in_the_work_function_eV": -0.31, "atoms_around_the_adatom_A": "Cu 0.00 0.00 0.00; Cu 1.28 0.26 -1.93; Cu -1.30 0.26 -1.93; Cu -0.01 -1.88 -1.45; Cu -0.01 2.37 -2.28; Cu 2.51 -1.85 -1.45; Cu -2.52 -1.85 -1.45; Cu -0.01 0.56 -4.06; Cu 1.25 -1.59 -3.63; Cu -1.27 -1.59 -3.62; Cu 2.52 2.38 -2.32; Cu -2.53 2.39 -2.32"}, "saddle on the terrace": {"energy_over_the_terrace_site_eV": 0.073, "nearest_neighbours_A": "1 Cu at 2.29, 1 Cu at 2.30, 1 Cu at 2.66", "distance_beyond_the_edge's_row_A": -3.16, "height_over_the_edge's_row_A": 1.87, "most_displaced_atom_of_the_slab": "Cu, by 0.11 Å", "adatom's_Bader_charge_e": 0.05, "adatom's_Hirshfeld_moment_muB": 0.0, "change_in_the_work_function_eV": -0.31, "adatom's_rough_share_of_the_motion_along_the_path": 0.97, "atoms_around_the_adatom_A": "Cu 0.00 0.00 0.00; Cu -0.61 0.77 -2.07; Cu 0.73 -1.47 -1.60; Cu -1.77 -1.34 -1.47; Cu 1.89 0.71 -1.90; Ni -0.56 -3.47 -1.25; Cu -3.10 0.75 -1.97; Cu 0.68 2.86 -2.39; Cu 3.22 -1.40 -1.55; Cu -0.57 -1.12 -3.71; Cu -1.85 2.88 -2.40"}, "site at the brink": {"energy_over_the_terrace_site_eV": -0.098, "nearest_neighbours_A": "1 Ni at 2.30, 2 Cu at 2.37", "distance_beyond_the_edge's_row_A": -1.22, "height_over_the_edge's_row_A": 1.85, "most_displaced_atom_of_the_slab": "Ni, by 0.06 Å", "adatom's_Bader_charge_e": 0.03, "adatom's_Hirshfeld_moment_muB": 0.0, "change_in_the_work_function_eV": -0.29, "atoms_around_the_adatom_A": "Cu 0.00 0.00 0.00; Ni -0.01 -1.59 -1.66; Cu 1.27 0.54 -1.92; Cu -1.28 0.53 -1.92; Cu 2.49 -1.55 -1.54; Cu -2.51 -1.55 -1.54; Cu -0.01 2.64 -2.34; Cu 1.26 -1.37 -3.67; Cu -1.27 -1.37 -3.67; Cu -0.01 0.79 -4.07"}, "saddle of the descent by a hop": {"energy_over_the_terrace_site_eV": 0.459, "nearest_neighbours_A": "1 Ni at 2.26, 1 Cu at 2.31", "distance_beyond_the_edge's_row_A": 0.98, "height_over_the_edge's_row_A": 1.55, "most_displaced_atom_of_the_slab": "Ni, by 0.05 Å", "adatom's_Bader_charge_e": 0.03, "adatom's_Hirshfeld_moment_muB": 0.0, "change_in_the_work_function_eV": -0.24, "adatom's_rough_share_of_the_motion_along_the_path": 0.97, "atoms_around_the_adatom_A": "Cu 0.00 0.00 0.00; Ni -1.16 0.71 -1.80; Cu 1.42 0.65 -1.70; Cu 0.12 2.73 -2.02; Cu -1.14 -1.27 -3.25; Cu 1.38 -1.29 -3.27; Cu 0.13 0.85 -3.80; Cu -3.65 0.66 -1.71; Cu -2.41 2.76 -2.05"}, "saddle of the descent by exchange": {"energy_over_the_terrace_site_eV": 0.372, "nearest_neighbours_A": "1 Cu at 2.29, 1 Cu at 2.31, 1 Cu at 2.45, 1 Ni at 2.51", "distance_beyond_the_edge's_row_A": -0.58, "height_over_the_edge's_row_A": 1.3, "most_displaced_atom_of_the_slab": "Cu, by 1.18 Å, with its neighbours 1 Cu at 2.26, 1 Cu at 2.29, 1 Ni at 2.33, 1 Cu at 2.54, 1 Cu at 2.63 Å", "adatom's_Bader_charge_e": -0.02, "adatom's_Hirshfeld_moment_muB": 0.0, "change_in_the_work_function_eV": -0.09, "adatom's_rough_share_of_the_motion_along_the_path": 0.32, "atoms_around_the_adatom_A": "Cu 0.00 0.00 0.00; Cu -0.87 -1.84 -1.04; Cu 1.01 1.36 -1.57; Cu -1.52 1.24 -1.47; Ni 2.11 -0.73 -1.15; Ni -2.91 -0.73 -1.16; Cu 0.93 -0.63 -3.19; Cu -1.54 -0.64 -3.18; Cu -0.29 3.39 -1.94; Cu -0.30 1.53 -3.66; Cu 3.48 1.29 -1.50; Cu -0.21 -2.86 -2.94"}, "site at the step's foot": {"energy_over_the_terrace_site_eV": -0.766, "nearest_neighbours_A": "2 Cu at 2.37, 1 Ni at 2.43, 1 Cu at 2.44, 1 Cu at 2.49", "distance_beyond_the_edge's_row_A": 2.1, "height_over_the_edge's_row_A": -0.06, "most_displaced_atom_of_the_slab": "Cu, by 0.08 Å", "adatom's_Bader_charge_e": 0.02, "adatom's_Hirshfeld_moment_muB": 0.0, "change_in_the_work_function_eV": -0.06, "atoms_around_the_adatom_A": "Cu 0.00 0.00 0.00; Cu -1.29 0.14 -1.98; Cu 1.32 0.13 -1.97; Ni -1.23 2.05 -0.40; Cu 1.29 2.05 -0.32; Cu 0.01 -1.98 -1.51; Cu 0.02 2.28 -2.44; Cu -2.50 -1.99 -1.53; Cu 2.53 -1.99 -1.53; Cu 0.02 0.47 -4.14; Cu -2.50 2.28 -2.44; Cu 2.54 2.28 -2.44"}, "saddle along the step's foot": {"energy_over_the_terrace_site_eV": -0.348, "nearest_neighbours_A": "1 Cu at 2.26, 2 Cu at 2.49, 1 Cu at 2.50", "distance_beyond_the_edge's_row_A": 2.6, "height_over_the_edge's_row_A": -0.09, "most_displaced_atom_of_the_slab": "Cu, by 0.18 Å", "adatom's_Bader_charge_e": 0.05, "adatom's_Hirshfeld_moment_muB": 0.0, "change_in_the_work_function_eV": -0.12, "adatom's_rough_share_of_the_motion_along_the_path": 0.9, "atoms_around_the_adatom_A": "Cu 0.00 0.00 0.00; Cu 0.00 0.66 -2.17; Cu 1.24 -1.49 -1.56; Cu -1.25 -1.49 -1.56; Cu 0.00 2.46 -0.42; Cu 2.51 0.63 -1.96; Cu -2.52 0.63 -1.96; Ni 2.50 2.56 -0.47; Ni -2.51 2.56 -0.47; Cu 0.00 -3.63 -1.18; Cu 1.26 2.78 -2.51; Cu -1.27 2.78 -2.51; Cu 0.00 -1.19 -3.79"}}, "clean_surface": {"work_function_eV": {"r²SCAN+rVV10": 4.79, "PBEsol": 4.82, "RPBE": 4.48}}, "free_atom": {"moment_muB": {"r²SCAN+rVV10": 1.0, "PBEsol": 1.0, "RPBE": 1.0}}, "run_times": ["r²SCAN+rVV10 relaxation of a bulk metal in the DFT code (1 atoms): 8 s on 8 vCPUs (AMD EPYC).", "r²SCAN+rVV10 relaxation of a clean slab (80 atoms): 912 s on 16 vCPUs (AMD EPYC).", "search for sites and paths on the learned potential PET-OMat-S v1.0.0 (81 atoms): 299 s on 8 vCPUs (AMD EPYC).", "r²SCAN+rVV10 single points that steer the search in the DFT code, 5 runs (81 atoms): 226 to 703 s each on 16 vCPUs (AMD EPYC, Intel Xeon).", "search for sites and paths on the learned potential PET-OMAD-S v1.0.0, corrected to the DFT points so far, 3 runs (81 atoms): 225 to 323 s each on 8 vCPUs (AMD EPYC).", "r²SCAN+rVV10 points that settle a minimum, and its search for lower states, in the DFT code, 3 runs (81 atoms): 1,068 to 1,617 s each on 16 vCPUs (AMD EPYC, Intel Xeon).", "r²SCAN+rVV10 points that settle a saddle, and its search for lower states, in the DFT code, 6 runs (81 atoms): 736 to 1,426 s each on 16 vCPUs (AMD EPYC, Intel Xeon).", "r²SCAN+rVV10 single point of a clean slab, with the search for lower states, in the DFT code (80 atoms): 1,760 s on 16 vCPUs (Intel Xeon).", "r²SCAN+rVV10 states of a free atom in the DFT code (1 atoms): 30 s on 8 vCPUs (AMD EPYC).", "r²SCAN+rVV10 single points for the adatom's vibrations in the DFT code, 6 runs (81 atoms): 231 to 509 s each on 16 vCPUs (AMD EPYC, Intel Xeon).", "PBEsol relaxation of a bulk metal in the DFT code (1 atoms): 7 s on 8 vCPUs (AMD EPYC).", "PBEsol relaxation of a clean slab, 2 runs (80 atoms): 47 to 512 s each on 16 vCPUs (AMD EPYC).", "PBEsol single point of a clean slab, with the search for lower states, in the DFT code (80 atoms): 289 s on 16 vCPUs (AMD EPYC).", "PBEsol states of a free atom in the DFT code (1 atoms): 11 s on 8 vCPUs (AMD EPYC).", "PBEsol points that settle a minimum, and its search for lower states, in the DFT code, 3 runs (81 atoms): 233 to 392 s each on 16 vCPUs (AMD EPYC, Intel Xeon).", "PBEsol points that settle a saddle, and its search for lower states, in the DFT code, 6 runs (81 atoms): 290 to 402 s each on 16 vCPUs (AMD EPYC, Intel Xeon).", "RPBE relaxation of a bulk metal in the DFT code (1 atoms): 6 s on 8 vCPUs (AMD EPYC).", "RPBE relaxation of a clean slab, 2 runs (80 atoms): 69 to 540 s each on 16 vCPUs (AMD EPYC).", "RPBE single point of a clean slab, with the search for lower states, in the DFT code (80 atoms): 414 s on 16 vCPUs (Intel Xeon).", "RPBE states of a free atom in the DFT code (1 atoms): 11 s on 8 vCPUs (AMD EPYC).", "RPBE points that settle a minimum, and its search for lower states, in the DFT code, 3 runs (81 atoms): 323 to 437 s each on 16 vCPUs (AMD EPYC, Intel Xeon).", "RPBE points that settle a saddle, and its search for lower states, in the DFT code, 6 runs (81 atoms): 324 to 664 s each on 16 vCPUs (AMD EPYC, Intel Xeon)."]}